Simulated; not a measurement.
{"formula": "SrLaCrO4", "space_group": "I4mm", "property": "dielectric response", "method": {"name": "r²SCAN+U (U = 1 eV on Cr) finite displacements for the vibrations and the Born charges, by forces and Berry phases, and HSE06 perturbation theory for the electronic permittivity, at 0 K, in its magnetic order and averaged over that order's domains", "program": "dft", "known_error": "In our tests of this method on magnetic insulators in which HSE06 gave a value, most of them with a U, the electronic permittivity was typically 5% from the measured one (12 crystals, whose mean errors reached 10%), and the static one typically 7% (15, many measured at room temperature, whose mean errors reached 21%)."}, "notes": ["Perturbation theory here doesn't take r²SCAN with spin, so the electronic permittivity is HSE06's, on the same structure.", "The indices and the reflectance, at normal incidence, hold well below the gap and above the vibrations, and the polarisability is by Clausius and Mossotti's relation. A single permittivity is a mean over directions, and the single index and the reflectance follow from the mean electronic permittivity. The principal indices are listed lowest first, and the birefringence is their spread.", "Tensors have x along a and y in the plane of a and b, and a Born tensor is that of the atom at its site's listed position, with a row for each direction of the field. An element's sites are numbered in the structure's order.", "The listed frequencies are harmonic, at Γ and transverse, with each degenerate set given once. Stability away from Γ wasn't calculated.", "The static permittivity is for a cell that keeps its shape, so it leaves out any part from a piezoelectric strain.", "The remaining notes are on the crystal's structure and ground state.", "In our tests on oxides, the gap in r²SCAN with a U missed measured ones by 0.5 eV on average, and was about as often too wide as too narrow.", "r²SCAN+U can choose the wrong magnetic order, or give one to a crystal that really has none."], "values": {"static_permittivity": 21.0, "electronic_permittivity": 4.39, "ionic_permittivity": 16.6, "refractive_index": 2.09, "principal_refractive_indices": [2.082, 2.082, 2.118], "birefringence": 0.037, "reflectance_below_the_gap": 0.125, "electronic_polarisability_Å3_per_formula_unit": 11.8, "static_permittivity_tensor": [[23.6, 0, 0], [0, 23.6, 0], [0, 0, 15.8]], "electronic_permittivity_tensor": [[4.33, 0, 0], [0, 4.33, 0], [0, 0, 4.49]], "born_charges_e": [{"site": "Sr", "mean": 2.55, "tensor": [[2.39, 0, 0], [0, 2.39, 0], [0, 0, 2.85]]}, {"site": "La", "mean": 4.11, "tensor": [[3.96, 0, 0], [0, 3.96, 0], [0, 0, 4.39]]}, {"site": "Cr", "mean": 3.36, "tensor": [[3.53, 0, 0], [0, 3.53, 0], [0, 0, 3.01]]}, {"site": "O1", "mean": -2.49, "tensor": [[-1.76, 0, 0], [0, -1.76, 0], [0, 0, -3.96]]}, {"site": "O2", "mean": -2.51, "tensor": [[-2.36, 0, 0], [0, -2.36, 0], [0, 0, -2.79]]}, {"site": "O3", "mean": -2.5, "tensor": [[-3.67, 0, 0], [0, -2.09, 0], [0, 0, -1.75]]}], "infrared_active_frequencies_cm-1": [105, 152, 215, 230, 254, 275, 357, 387, 489, 511, 634], "permittivity_that_each_adds": [2.2, 8.42, 0.84, 0.37, 0.0, 0.1, 2.46, 1.39, 0.11, 0.0, 0.74], "other_optical_frequencies_cm-1": [323], "highest_polar_longitudinal_frequency_cm-1": 744}, "structure": {"cell": {"a": 3.871, "c": 12.416}, "sites": [["Sr", "2a", 0, 0, 0], ["La", "2a", 0, 0, 0.2824], ["Cr", "2a", 0, 0, 0.6387], ["O", "2a", 0, 0, 0.4724], ["O", "2a", 0, 0, 0.804], ["O", "4b", 0, 0.5, 0.1458]], "relaxed_in": "r²SCAN+U (U = 1 eV on Cr)", "starting_structure": "a calculated one, made by putting other elements into a structure from the Materials Project or the Crystallography Open Database and relaxing it with the learned potential PET-OMat"}, "ground_state": {"method": "r²SCAN+U", "program": "dft", "energy_above_hull_meV_per_atom": 0, "magnetic_order": "antiferromagnetic"}, "notes_on_the_results": {"notes": ["Of the 16.6 that the ions add to the mean permittivity, 8.42 comes from the vibration at 152 cm⁻¹ (kinetic energy 44% O, 34% Sr and 18% Cr), 2.46 from that at 357 cm⁻¹ (59% O and 40% Cr) and 2.20 from that at 105 cm⁻¹ (51% La and 40% Sr). The polar vibrations' mean frequency, weighted by what each adds and taken over inverse squares, is 163 cm⁻¹.", "The lowest optical vibration's kinetic energy is 51% La and 40% Sr, and the highest one's 85% O and 15% Cr.", "For comparison, the crystal was relaxed again and calculated wholly in PBEsol, with a U of 2.8 eV on Cr. Its volume there is 2.0% smaller. Its gap on the k-mesh is then 2.18 eV. That gives a mean electronic permittivity of 5.23 and a static one of 22.8, with the lowest vibration at 102 cm⁻¹. That relaxation, and any run in PBEsol with phonons or Berry phases, count in this record's times, but not in its values."]}, "run_times": {"this_property": ["r²SCAN+U finite-difference Γ-point phonons with their ground state (14 atoms, 96 k-points, spin-polarised): 1.9 min on 16 vCPUs (AMD EPYC).", "r²SCAN+U single point with Berry-phase polarisation, 19 runs (14 atoms, 6×6×6 k-mesh, spin-polarised): 10 to 38 s each on 16 vCPUs, summing to 6.4 min.", "HSE06 single point (14 atoms, 36 k-points, spin-polarised): 18 s on 16 vCPUs (AMD EPYC).", "HSE06 DFPT permittivity and Born charges with their ground state (14 atoms, 36 k-points, further k-points of its own for the field's response, spin-polarised): 7.5 min on 32 vCPUs (Intel Xeon).", "PBEsol+U single point, 2 runs (14 atoms, spin-polarised): 13 s (75 k-points) and 18 s (200 k-points) on 4 vCPUs (AMD EPYC).", "PBEsol+U relaxation (14 atoms, 75 k-points, spin-polarised, 6 steps): 12 s on 16 vCPUs (AMD EPYC).", "PBEsol+U single point with band energies (14 atoms, 200 k-points, bands at 63 k-points, spin-polarised): 16 s on 16 vCPUs (AMD EPYC).", "PBEsol+U single point with band energies (14 atoms, 200 k-points, bands at 9 k-points, spin-polarised): 25 s on 4 vCPUs (AMD EPYC).", "PBEsol+U DFPT Γ-point phonons, permittivity and Born charges with their ground state (14 atoms, 96 k-points, further k-points of its own for the field's response, spin-polarised): 58 s on 16 vCPUs (AMD EPYC).", "Together these used 6.7 vCPU-hours."]}}